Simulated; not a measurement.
{"series": "Capture at the levels of Li_Al in α-Al₂O₃", "what_changes": "the charge", "about": "These values are gathered from the members' own records, and the series may have further members that aren't given here. A pair of members is compared in the methods that have both. The methods disagree on it if two put it in opposite orders, each by more than any stated margin, and it's otherwise too close to tell if one is within that margin. Signs are counted likewise. A percentage is null where the mean size is within the margin. Agreement between methods doesn't show that they're right.", "quantities": [{"quantity": "the level above the valence band, in eV", "methods_and_checks": ["DFT, in supercells of 120 to 224 sites, with the screened hybrid HSE06, r²SCAN with 1/ε∞ of exact exchange (DD-r²SCAN), the middle-range hybrid HISS and plain r²SCAN. Each has its own band edges and its own curves, along the line between the two charges' minima. A small v is a vacancy. HSE06's levels passed their lab check, missing 55 measured ones, mostly in Si, Ge and GaN, by 0.13 eV on average (10% of the gap), while HISS's and r²SCAN's failed it. HSE06's differences within a host missed by 0.14 eV, nearly their own mean size, its only three in oxides were about 0.4 eV too shallow, and no gate oxide or silicon nitride was checked."], "members": [{"member": "(+2/+1)", "note": "Its own record has further notes. It's outside the gap in r²SCAN.", "HSE06": 0.27, "DD-r²SCAN": 1.3, "HISS": 0.75, "r²SCAN": -0.24}, {"member": "(+1/0)", "HSE06": 0.81, "DD-r²SCAN": 1.85, "HISS": 1.29, "r²SCAN": 0.19}, {"member": "(0/-1)", "note": "Its own record has further notes.", "HSE06": 1.19, "DD-r²SCAN": 1.91, "HISS": 1.72, "r²SCAN": 0.04}, {"member": "(-1/-2)", "note": "Its own record has further notes.", "HSE06": 1.46, "DD-r²SCAN": 2.53, "HISS": 1.98, "r²SCAN": 0.85}], "agreement": {"margin": 0.03, "all methods": {"on_each_member's_sign": {"agree": 3}, "on_each_pair's_order": {"agree": 5}}, "DD-r²SCAN against HSE06": {"on_each_member's_sign": {"agree": 4, "disagree": 0}, "on_each_pair's_order": {"agree": 6, "disagree": 0}, "mean_difference": 0.965, "mean_absolute_difference_as_percent_of_the_mean_size": 103.5, "mean_absolute_difference_in_changes_between_members_as_percent_of_their_mean_size": 26.8}, "HISS against HSE06": {"on_each_member's_sign": {"agree": 4, "disagree": 0}, "on_each_pair's_order": {"agree": 6, "disagree": 0}, "mean_difference": 0.502, "mean_absolute_difference_as_percent_of_the_mean_size": 53.9, "mean_absolute_difference_in_changes_between_members_as_percent_of_their_mean_size": 4.8}, "r²SCAN against HSE06": {"on_each_member's_sign": {"agree": 3}, "on_each_pair's_order": {"agree": 5}, "mean_difference": -0.723, "mean_absolute_difference_as_percent_of_the_mean_size": 77.5, "mean_absolute_difference_in_changes_between_members_as_percent_of_their_mean_size": 48.9}}}, {"quantity": "the mean of the two charges' relaxation energies, in eV", "methods_and_checks": ["DFT, in supercells of 120 to 224 sites, with the screened hybrid HSE06, r²SCAN with 1/ε∞ of exact exchange (DD-r²SCAN), the middle-range hybrid HISS and plain r²SCAN. Each has its own band edges and its own curves, along the line between the two charges' minima. A small v is a vacancy. These missed their lab check: 20 in HSE06, mostly in GaN, were too large by 0.17 eV on average (53% of their mean), as an offset and not a factor, though changes within a host were good to 28%."], "members": [{"member": "(+2/+1)", "note": "Its own record has further notes. HSE06's, HISS's and r²SCAN's rest on an extended curve.", "HSE06": 1.32, "DD-r²SCAN": 1.61, "HISS": 1.63, "r²SCAN": 0.64}, {"member": "(+1/0)", "note": "HSE06's and r²SCAN's rest on an extended curve.", "HSE06": 1.4, "DD-r²SCAN": 1.64, "HISS": 1.63, "r²SCAN": 1.03}, {"member": "(0/-1)", "note": "Its own record has further notes. HSE06's and HISS's rest on an extended curve.", "HSE06": 3.74, "DD-r²SCAN": 4.33, "HISS": 4.51}, {"member": "(-1/-2)", "note": "Its own record has further notes. r²SCAN's rests on an extended curve.", "HSE06": 1.26, "DD-r²SCAN": 1.64, "HISS": 1.62, "r²SCAN": 0.58}], "agreement": {"margin": 0.03, "all methods": {"on_each_member's_sign": {"agree": 4, "disagree": 0}, "on_each_pair's_order": {"agree": 3, "disagree": 0, "too_close_to_tell": 3}}, "DD-r²SCAN against HSE06": {"on_each_member's_sign": {"agree": 4, "disagree": 0}, "on_each_pair's_order": {"agree": 3, "disagree": 0, "too_close_to_tell": 3}, "mean_difference": 0.375, "mean_absolute_difference_as_percent_of_the_mean_size": 19.4, "mean_absolute_difference_in_changes_between_members_as_percent_of_their_mean_size": 15.2}, "HISS against HSE06": {"on_each_member's_sign": {"agree": 4, "disagree": 0}, "on_each_pair's_order": {"agree": 3, "disagree": 0, "too_close_to_tell": 3}, "mean_difference": 0.417, "mean_absolute_difference_as_percent_of_the_mean_size": 21.6, "mean_absolute_difference_in_changes_between_members_as_percent_of_their_mean_size": 22.2}, "r²SCAN against HSE06": {"on_each_member's_sign": {"agree": 3, "disagree": 0}, "on_each_pair's_order": {"agree": 3, "disagree": 0}, "mean_difference": -0.577, "mean_absolute_difference_as_percent_of_the_mean_size": 43.5, "mean_absolute_difference_in_changes_between_members_as_percent_of_their_mean_size": 221.4}}}, {"quantity": "the classical barrier to capturing a hole, in eV, where the level is in the gap and the curves give one under 2.5", "methods_and_checks": ["DFT, in supercells of 120 to 224 sites, with the screened hybrid HSE06, r²SCAN with 1/ε∞ of exact exchange (DD-r²SCAN), the middle-range hybrid HISS and plain r²SCAN. Each has its own band edges and its own curves, along the line between the two charges' minima. A small v is a vacancy. These missed their lab check: half of 16 in HSE06 were 0.12 to 2.3 eV where the measured activation energy is under 0.09, so a high one doesn't show that the real capture is slow."], "members": [{"member": "(+2/+1)", "note": "Its own record has further notes. HSE06's rests on an extended curve.", "DD-r²SCAN": 0.01}, {"member": "(+1/0)", "note": "HSE06's, DD-r²SCAN's and r²SCAN's rest on an extended curve.", "HSE06": 0.04, "DD-r²SCAN": 0.02, "HISS": 0.01}, {"member": "(0/-1)", "note": "Its own record has further notes. HSE06's rests on an extended curve."}, {"member": "(-1/-2)", "note": "Its own record has further notes. HSE06's, DD-r²SCAN's, HISS's and r²SCAN's rest on an extended curve.", "HSE06": 0.03, "HISS": 0.03, "r²SCAN": 0.04}]}]}